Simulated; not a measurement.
{"formula": "Y3Zn2Al", "space_group": "P4/mmm", "property": "plasma frequency and Fermi velocity", "method": {"name": "r²SCAN", "program": "The DFT code and BoltzTraP2 26.3.1", "known_error": "In our tests on 28 metals, its plasma frequencies missed the measured ones by 13% in the median and were mostly too high, most of all in the magnets Fe and FeSn, at 1.7 and 2.6 times the measured."}, "notes": ["BoltzTraP2 interpolated the bands from 355 irreducible k-points. The sums over the Fermi surface are at 300 K, without spin–orbit coupling. The plasma frequency is Drude's, unscreened. All electrons are taken to have one mean free path λ, which isn't calculated. Correlations that make electrons heavier are left out."], "values": {"plasma_frequency_eV": 3.49, "rms_fermi_velocity_1e5_m_per_s": 3.86, "resistivity_times_mean_free_path_1e-16_ohm_m2": 17.5, "lowest_plasma_frequency_eV": 3.34, "highest_plasma_frequency_eV": 3.57, "resistivity_times_mean_free_path_along_best_axis_1e-16_ohm_m2": 16.0, "resistivity_times_mean_free_path_along_worst_axis_1e-16_ohm_m2": 21.6}, "structure": {"cell": {"a": 3.559, "c": 10.846}, "sites": [["Y", "1a", 0, 0, 0], ["Y", "2g", 0, 0, 0.328], ["Zn", "2h", 0.5, 0.5, 0.163], ["Al", "1d", 0.5, 0.5, 0.5]], "relaxed_in": "r²SCAN", "starting_structure": "a calculated one from the Alexandria database"}, "ground_state": {"method": "r²SCAN", "program": "dft", "energy_above_hull_meV_per_atom": 6, "magnetic_order": "none"}, "notes_on_the_results": {"notes": ["The plasma frequency is 3.57 eV in the ab plane and 3.34 along c, with a root mean square of 3.49. On their own k-mesh, these sums have 0.72 states per eV and atom at the Fermi level.", "The resistivity times λ is 16.0 × 10⁻¹⁶ Ω m² in the ab plane and 21.6 along c, with a harmonic mean of 17.5."]}, "run_times": {"this_property": ["r²SCAN single point with band energies, 2 runs (6 atoms, 324 k-points): 7 s (bands at 60 k-points) and 9 s (bands at 156 k-points) on 4 vCPUs (AMD EPYC).", "r²SCAN single point with band energies, 3 runs (6 atoms, 324 k-points): from 4 s (bands at 355 k-points) to 6 s (bands at 320 k-points) on 16 vCPUs (AMD EPYC), summing to 15 s.", "BoltzTraP2, band interpolation and Boltzmann transport, 3 runs (6 atoms): from 5 s (6 bands, 60 irreducible k-points) to 7 s (7 bands, 355 irreducible k-points) on 4 vCPUs (AMD EPYC), summing to 17 s.", "Together these used 6.2 vCPU-minutes."]}}